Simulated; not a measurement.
{"formula": "TlCeCu2F8", "space_group": "I422", "property": "a calculation that gave no result", "of": {"calculation": "the phonons' Boltzmann equation", "settings": {"functional": "r2SCAN+U", "temperature": 300, "grain": 100}}, "method": {"name": "the phonons' Boltzmann equation, for the crystal as relaxed in r²SCAN+U (U = 1 eV on Ce)", "program": "dft"}, "notes": ["The remaining notes are on the crystal's structure and ground state.", "r²SCAN+U can choose the wrong magnetic order, or give one to a crystal that really has none."], "caution": "The crystal's structure or ground state is in some doubt; see the notes after the results.", "structure": {"cell": {"a": 5.909, "c": 10.501}, "sites": [["Tl", "2a", 0, 0, 0], ["Ce", "2b", 0, 0, 0.5], ["Cu", "4d", 0, 0.5, 0.25], ["F", "16k", 0.1325, 0.3081, 0.6257]], "relaxed_in": "r²SCAN+U (U = 1 eV on Ce)", "starting_structure": "a calculated one, made by putting other elements into a structure from the Materials Project or the Crystallography Open Database and relaxing it with the learned potential PET-OMat"}, "ground_state": {"method": "r²SCAN+U", "program": "dft", "energy_above_hull_meV_per_atom": 39, "magnetic_order": "ferrimagnetic", "kind_of_order_is_decided_in_this_method": false}, "notes_on_the_results": {"notes": ["The conductivity isn't settled, since in 1 of the first 2 pairs of displaced supercells the electrons settled with other magnetic moments than the crystal's at rest.", "The remaining notes are on the crystal's structure and ground state.", "The magnetic order is undecided, since the lowest states are too close to rank with confidence.", "The gap depends on the order: in r²SCAN+U and on the same k-points, another state, with opposed spins and no net moment, has a gap that is 0.08 eV wider.", "An order of the f orbitals shifts atoms by up to 0.03 Å, which is averaged out in the structure that is given.", "The crystal has moments on Cu, which has no U, and in our tests on such compounds so narrow a gap in r²SCAN+U was typically a seventh of HSE06's."]}, "run_times": {"this_calculation": ["Drawing of randomly displaced supercells: 2 s on 4 vCPUs (AMD EPYC).", "r²SCAN+U single point, with its SCF unconverged, 2 runs (60 atoms, 20 k-points, spin-polarised): 11 to 18 min each on 16 vCPUs.", "r²SCAN+U single point, 2 runs (60 atoms, 20 k-points, spin-polarised): 91 min to 2.2 h each on 32 vCPUs (Intel Xeon).", "r²SCAN+U single point, 2 runs (36 atoms, 32 k-points, spin-polarised): 26 to 54 min each on 16 vCPUs (Intel Xeon).", "Together these used 147 vCPU-hours."]}}